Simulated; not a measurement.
{"formula": "Rh2GeP", "space_group": "P2_1/c", "property": "Bader charges", "method": {"name": "r²SCAN, with Bader's analysis of the density", "program": "our DFT code", "known_error": "In our tests on over 100 crystals, our DFT code's and VASP's mean charges of an element differed by 0.01 e in the median, and by about 0.3 e at most, in perchlorates, where our DFT code's match a calculation with all the electrons."}, "notes": ["Sites are numbered by element in the order of the structure's list, and are given only where an element's atoms differ by 0.05 e or more.", "A Bader charge is not an oxidation state: in a salt it's usually smaller, and in an alloy it also counts how the atoms share the space.", "Our own script averages the atoms' charges, and gives any maximum of the density on a bond between two like atoms of a non-metal or metalloid to those atoms.", "Electrons between the atoms, as in an electride, count as an atom's unless the density has a maximum there."], "values": {"mean_charges_e": {"Rh": -0.21, "Ge": 0.44, "P": -0.02}, "charges_of_unlike_sites_e": {"Rh1": -0.13, "Rh2": -0.29}, "mean_basin_volumes_Å3": {"Rh": 15.2, "Ge": 13.9, "P": 13.4}}, "structure": {"cell": {"a": 6.994, "b": 6.052, "c": 5.456, "beta": 89.95}, "sites": [["Rh", "4e", 0.1062, 0.2055, 0.5025], ["Rh", "4e", 0.3506, 0.6996, 0.9982], ["Ge", "4e", 0.3811, 0.0921, 0.1925], ["P", "4e", 0.1277, 0.5688, 0.3109]], "relaxed_in": "r²SCAN", "starting_structure": "a calculated one from the Alexandria database"}, "ground_state": {"method": "r²SCAN", "program": "our DFT code", "energy_above_hull_meV_per_atom": 0, "magnetic_order": "none"}, "run_times": {"this_property": ["Our DFT code, r²SCAN single point with Bader charges (16 atoms, 420 k-points): 29 s on 16 vCPUs (AMD EPYC)."]}}